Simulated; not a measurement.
{"formula": "SrFeTeO6", "space_group": "C2", "property": "Bader charges", "method": {"name": "r²SCAN+U (U = 2.5 eV on Fe), with Bader's analysis of the density", "program": "our DFT code", "known_error": "In our tests on over 100 crystals, our DFT code's and VASP's mean charges of an element differed by 0.01 e in the median, and by about 0.3 e at most, in perchlorates, where our DFT code's match a calculation with all the electrons."}, "notes": ["Sites are numbered by element in the order of the structure's list, and are given only where an element's atoms differ by 0.05 e or more.", "A Bader charge is not an oxidation state: in a salt it's usually smaller, and in an alloy it also counts how the atoms share the space.", "Our own script averages the atoms' charges, and gives any maximum of the density on a bond between two like atoms of a non-metal or metalloid to those atoms.", "The values leave out spin–orbit coupling.", "The remaining notes are on the crystal's structure and ground state.", "In our tests on oxides, the gap in r²SCAN with a U missed measured ones by 0.5 eV on average, and was about as often too wide as too narrow.", "r²SCAN+U can choose the wrong magnetic order, or give one to a crystal that really has none."], "caution": "The crystal's structure or ground state is in some doubt; see the notes after the results.", "structure": {"cell": {"a": 5.253, "b": 8.723, "c": 5.397, "beta": 91.58}, "sites": [["Sr", "2a", 0, 0, 0], ["Fe", "2b", 0, 0.6714, 0.5], ["Te", "2b", 0, 0.3326, 0.5], ["O", "4c", 0.1162, 0.507, 0.6988], ["O", "4c", 0.1811, 0.1975, 0.714], ["O", "4c", 0.1918, 0.8162, 0.6903]], "relaxed_in": "r²SCAN+U (U = 2.5 eV on Fe)", "starting_structure": "a calculated one from the Open Quantum Materials Database"}, "values": {"mean_charges_e": {"Sr": 1.72, "Fe": 1.98, "Te": 3.42, "O": -1.19}, "charges_of_unlike_sites_e": {"O1": -1.14, "O2": -1.24, "O3": -1.18}, "mean_basin_volumes_Å3": {"Sr": 17.7, "Fe": 7.0, "Te": 8.6, "O": 15.1}}, "ground_state": {"method": "r²SCAN+U", "program": "our DFT code", "energy_above_hull_meV_per_atom": 17, "magnetic_order": "ferromagnetic", "kind_of_order_is_decided_in_this_method": false}, "notes_on_the_results": {"notes": ["The remaining notes are on the crystal's structure and ground state.", "The magnetic order is undecided, since the lowest states are too close to rank with confidence.", "The gap depends on the order: in r²SCAN+U and on the same k-points, another state, with opposed spins and no net moment, has a gap that is 0.08 eV wider."]}, "run_times": {"this_property": ["Our DFT code, r²SCAN+U single point with Bader charges (9 atoms, 384 k-points, spin-polarised): 31 s on 16 vCPUs (AMD EPYC)."]}}